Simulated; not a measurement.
{"material": "GaTe on HfS₃", "family": "stacked monolayers of unlike semiconductors", "design": {"first": "HfS3", "second": "GaTe"}, "what": "The band offsets of one monolayer on another. The barrier for an electron is the second sheet's conduction edge less the first's, and for a hole the first's valence edge less the second's. Where a sheet's two faces are of different elements, the one named last faces the other sheet. A polar sheet's free structure may be given either way up. No sheet's stability was tested. Structures are Cartesian, in Å.", "method": "Each free sheet is relaxed in r²SCAN+rVV10 within its structure type, after a rough relaxation in PBEsol. Its band edges against the vacuum are HSE06's, with r²SCAN's shift by spin–orbit coupling. A slightly strained common cell, relaxed in r²SCAN+rVV10, adds the dipole that joining makes. It stands for a twisted or incommensurate stack, on which the spacing and binding depend. The sheets' mixing of states and screening of each other are left out, as are excitons, and an alloy is one ordered cell. All is in VASP, without spin polarisation.", "check_against_measurements": {"summary": "No barrier for electrons was scored against a measurement in this family. Five between dichalcogenides of Mo, W or Pt were missed by 0.07 eV on average (Baranowski 2017, Li 2021, Catanzaro 2023, Zhao 2024, Zhang 2025). The one that was found for another sheet, from MoS₂ into BN, is converted from two measurements for holes that disagree (Xing 2020, Huberich 2026), and the calculation is 1.3 eV under their mean. The barrier for holes failed its check, mostly through doubtful measurements that it missed by up to 2.8 eV, as from WSe₂ into SnS₂ (Zribi 2019). It was 0.4 to 0.5 eV too small into BN from three dichalcogenides (Ulstrup 2019, Sushko 2020, Magorrian 2022), and 0.4 too large from MoSe₂ into PbI₂ (Xiao 2020). From WS₂ into GaS it is 0.97 eV, against 0.58 for stoichiometric GaS and 0.92 for a sulphur-poor film (Lu 2021). The least change below is a guess from those misses. No binding energy was checked.", "properties": {"barrier for electrons": {"bar": "unchecked", "least_change_taken_as_resolved": "0.6 eV"}}, "failed": {"barrier for holes": "an error in a change of 1.12 eV, against a bar of 0.35 and 1.07 for predicting no change, mostly through three doubtful measurements among nine"}}, "first": {"name": "HfS3", "formula": "HfS3", "structure_type": "chains of trigonal prisms, like ZrSe₃", "edges_against_the_facing_vacuum_eV": {"r2SCAN": {"valence": -6.212, "conduction": -4.74}, "HSE06": {"valence": -6.55, "conduction": -4.603}, "HSE06_with_spin_orbit_shift": {"valence": -6.542, "conduction": -4.604}}, "edges_in_this_cell's_zone": ["0.25 Å⁻¹ from Γ", "Γ"], "gap_eV": 1.937, "least_direct_gap_eV": 1.941, "vacuum_rise_from_far_to_facing_side_eV": 0.0, "before_relaxing": {"symbols": ["Hf", "Hf", "S", "S", "S", "S", "S", "S"], "cell": [[3.627681, 0.0, 0.0], [0.0, 5.182528, 0.0], [0.0, 0.0, 19.890601]], "positions": [[2.720761, 0.718521, 11.319666], [0.90692, 3.279243, 8.570935], [0.90692, 4.841576, 12.849191], [0.90692, 0.702165, 9.474437], [2.720761, 3.295599, 10.416165], [0.90692, 1.742153, 12.890601], [2.720761, 2.255611, 7.0], [2.720761, 4.338716, 7.041411]]}, "relaxed": {"symbols": ["Hf", "Hf", "S", "S", "S", "S", "S", "S"], "cell": [[3.589597, 0.0, 0.0], [0.0, 5.108571, 0.0], [0.0, 0.0, 19.871308]], "positions": [[2.692198, 0.693097, 11.312253], [0.897399, 3.247617, 8.559054], [0.897399, 4.76112, 12.862485], [0.897399, 0.693672, 9.459936], [2.692198, 3.247043, 10.411372], [0.897399, 1.72512, 12.871308], [2.692198, 2.215595, 7.0], [2.692198, 4.288166, 7.008822]]}}, "second": {"name": "GaTe", "formula": "GaTe", "structure_type": "like GaSe, with pairs of bonded cations", "edges_against_the_facing_vacuum_eV": {"r2SCAN": {"valence": -5.518, "conduction": -3.681}, "HSE06": {"valence": -5.756, "conduction": -3.521}, "HSE06_with_spin_orbit_shift": {"valence": -5.625, "conduction": -3.519}}, "edges_in_this_cell's_zone": ["0.13 Å⁻¹ from Γ", "M"], "gap_eV": 2.105, "least_direct_gap_eV": 2.52, "vacuum_rise_from_far_to_facing_side_eV": -0.0, "before_relaxing": {"symbols": ["Te", "Ga", "Ga", "Te"], "cell": [[4.004, 0.0, 0.0], [-2.002, 3.467566, 0.0], [0.0, 0.0, 18.819911]], "positions": [[0.0, 2.31171, 7.0], [0.0, 0.0, 8.189956], [0.0, 0.0, 10.629956], [0.0, 2.31171, 11.819911]]}, "relaxed": {"symbols": ["Te", "Ga", "Ga", "Te"], "cell": [[4.06497, 0.0, 0.0], [-2.032485, 3.520367, 0.0], [0.0, 0.0, 18.949462]], "positions": [[-0.0, 2.346911, 7.0], [-0.0, 0.0, 8.26209], [-0.0, 0.0, 10.687373], [-0.0, 2.346911, 11.949462]]}}, "alignment": "type II, with electrons in HfS₃ and holes in GaTe, 1.06 eV apart", "barriers_from_first_into_second_eV": {"electron": 1.05, "hole": -0.882}, "stack": {"principal_strains": [[0.0241, -0.0034], [0.0035, -0.0225]], "spacing_A": 3.658, "rigid_binding_meV_per_A2": 14.39, "rise_of_second_sheet_by_the_dipole_eV": -0.035, "before_relaxing": {"symbols": ["Hf", "Hf", "S", "S", "S", "S", "S", "S", "Hf", "Hf", "S", "S", "S", "S", "S", "S", "Hf", "Hf", "S", "S", "S", "S", "S", "S", "Hf", "Hf", "S", "S", "S", "S", "S", "S", "Hf", "Hf", "S", "S", "S", "S", "S", "S", "Hf", "Hf", "S", "S", "S", "S", "S", "S", "Hf", "Hf", "S", "S", "S", "S", "S", "S", "Hf", "Hf", "S", "S", "S", "S", "S", "S", "Hf", "Hf", "S", "S", "S", "S", "S", "S", "Te", "Ga", "Ga", "Te", "Te", "Ga", "Ga", "Te", "Te", "Ga", "Ga", "Te", "Te", "Ga", "Ga", "Te", "Te", "Ga", "Ga", "Te", "Te", "Ga", "Ga", "Te", "Te", "Ga", "Ga", "Te", "Te", "Ga", "Ga", "Te", "Te", "Ga", "Ga", "Te", "Te", "Ga", "Ga", "Te", "Te", "Ga", "Ga", "Te", "Te", "Ga", "Ga", "Te"], "cell": [[10.761848, 0.0, 0.0], [3.331379, 15.65168, 0.0], [0.0, 0.0, 28.31277]], "positions": [[7.912356, 9.726615, 11.312253], [9.748653, 7.117762, 8.559054], [9.773924, 5.572068, 12.862485], [9.706008, 9.726027, 9.459936], [7.955001, 7.118348, 10.411372], [9.72323, 8.672641, 12.871308], [7.937778, 8.171734, 7.0], [7.972385, 6.055081, 7.008822], [7.997657, 4.509388, 11.312253], [9.833954, 1.900535, 8.559054], [9.859226, 0.354841, 12.862485], [9.791309, 4.508801, 9.459936], [8.040302, 1.901121, 10.411372], [9.808532, 3.455415, 12.871308], [8.02308, 2.954508, 7.0], [8.057687, 0.837854, 7.008822], [4.325074, 9.726615, 11.312253], [6.16137, 7.117762, 8.559054], [6.186642, 5.572068, 12.862485], [6.118725, 9.726027, 9.459936], [4.367719, 7.118348, 10.411372], [6.135948, 8.672641, 12.871308], [4.350496, 8.171734, 7.0], [4.385103, 6.055081, 7.008822], [4.410375, 4.509388, 11.312253], [6.246671, 1.900535, 8.559054], [6.271943, 0.354841, 12.862485], [6.204026, 4.508801, 9.459936], [4.45302, 1.901121, 10.411372], [6.221249, 3.455415, 12.871308], [4.435797, 2.954508, 7.0], [4.470404, 0.837854, 7.008822], [7.827055, 14.943841, 11.312253], [9.663351, 12.334989, 8.559054], [9.688623, 10.789294, 12.862485], [9.620707, 14.943254, 9.459936], [7.8697, 12.335575, 10.411372], [9.637929, 13.889868, 12.871308], [7.852477, 13.388961, 7.0], [7.887084, 11.272308, 7.008822], [11.499639, 9.726615, 11.312253], [2.574087, 7.117762, 8.559054], [2.599359, 5.572068, 12.862485], [2.531443, 9.726027, 9.459936], [11.542284, 7.118348, 10.411372], [2.548665, 8.672641, 12.871308], [11.525061, 8.171734, 7.0], [11.559668, 6.055081, 7.008822], [11.58494, 4.509388, 11.312253], [2.659389, 1.900535, 8.559054], [2.684661, 0.354841, 12.862485], [2.616744, 4.508801, 9.459936], [0.865737, 1.901121, 10.411372], [2.633966, 3.455415, 12.871308], [0.848514, 2.954508, 7.0], [0.883122, 0.837854, 7.008822], [4.239773, 14.943841, 11.312253], [6.076069, 12.334989, 8.559054], [6.101341, 10.789294, 12.862485], [6.033424, 14.943254, 9.459936], [4.282418, 12.335575, 10.411372], [6.050647, 13.889868, 12.871308], [4.265195, 13.388961, 7.0], [4.299802, 11.272308, 7.008822], [11.414338, 14.943841, 11.312253], [13.250634, 12.334989, 8.559054], [2.514058, 10.789294, 12.862485], [13.207989, 14.943254, 9.459936], [11.456983, 12.335575, 10.411372], [13.225212, 13.889868, 12.871308], [11.43976, 13.388961, 7.0], [11.474367, 11.272308, 7.008822], [11.271398, 12.343529, 21.31277], [10.538329, 14.517373, 20.05068], [10.538329, 14.517373, 17.625397], [11.271398, 12.343529, 16.363308], [7.406501, 11.039223, 21.31277], [6.673432, 13.213067, 20.05068], [6.673432, 13.213067, 17.625397], [7.406501, 11.039223, 16.363308], [10.438554, 8.430609, 21.31277], [9.705484, 10.604453, 20.05068], [9.705484, 10.604453, 17.625397], [10.438554, 8.430609, 16.363308], [3.541604, 9.734916, 21.31277], [2.808534, 11.90876, 20.05068], [2.808534, 11.90876, 17.625397], [3.541604, 9.734916, 16.363308], [6.573656, 7.126303, 21.31277], [5.840587, 9.300147, 20.05068], [5.840587, 9.300147, 17.625397], [6.573656, 7.126303, 16.363308], [9.605709, 4.517689, 21.31277], [8.87264, 6.691533, 20.05068], [8.87264, 6.691533, 17.625397], [9.605709, 4.517689, 16.363308], [2.708759, 5.821996, 21.31277], [1.97569, 7.99584, 20.05068], [1.97569, 7.99584, 17.625397], [2.708759, 5.821996, 16.363308], [5.740811, 3.213383, 21.31277], [5.007742, 5.387227, 20.05068], [5.007742, 5.387227, 17.625397], [5.740811, 3.213383, 16.363308], [8.772864, 0.604769, 21.31277], [8.039795, 2.778613, 20.05068], [8.039795, 2.778613, 17.625397], [8.772864, 0.604769, 16.363308], [1.875914, 1.909076, 21.31277], [1.142845, 4.08292, 20.05068], [1.142845, 4.08292, 17.625397], [1.875914, 1.909076, 16.363308], [8.239346, 14.952143, 21.31277], [4.174897, 1.474307, 20.05068], [4.174897, 1.474307, 17.625397], [8.239346, 14.952143, 16.363308], [4.374448, 13.647836, 21.31277], [0.31, 0.17, 20.05068], [0.31, 0.17, 17.625397], [4.374448, 13.647836, 16.363308]]}, "relaxed": {"symbols": ["Hf", "Hf", "S", "S", "S", "S", "S", "S", "Hf", "Hf", "S", "S", "S", "S", "S", "S", "Hf", "Hf", "S", "S", "S", "S", "S", "S", "Hf", "Hf", "S", "S", "S", "S", "S", "S", "Hf", "Hf", "S", "S", "S", "S", "S", "S", "Hf", "Hf", "S", "S", "S", "S", "S", "S", "Hf", "Hf", "S", "S", "S", "S", "S", "S", "Hf", "Hf", "S", "S", "S", "S", "S", "S", "Hf", "Hf", "S", "S", "S", "S", "S", "S", "Te", "Ga", "Ga", "Te", "Te", "Ga", "Ga", "Te", "Te", "Ga", "Ga", "Te", "Te", "Ga", "Ga", "Te", "Te", "Ga", "Ga", "Te", "Te", "Ga", "Ga", "Te", "Te", "Ga", "Ga", "Te", "Te", "Ga", "Ga", "Te", "Te", "Ga", "Ga", "Te", "Te", "Ga", "Ga", "Te", "Te", "Ga", "Ga", "Te", "Te", "Ga", "Ga", "Te"], "cell": [[10.761848, 0.0, 0.0], [3.331379, 15.65168, 0.0], [0.0, 0.0, 28.490132]], "positions": [[7.90648, 9.735678, 11.28064], [9.747975, 7.116748, 8.559492], [9.788214, 5.545707, 12.837371], [9.70382, 9.730525, 9.433243], [7.952473, 7.12197, 10.407299], [9.694305, 8.682158, 12.812287], [7.950636, 8.151123, 7.0], [7.958712, 6.077626, 7.007711], [8.000526, 4.515671, 11.27568], [9.835026, 1.900346, 8.560643], [9.888665, 0.334478, 12.825313], [9.791414, 4.509434, 9.428945], [8.042207, 1.901158, 10.405888], [9.796666, 3.472211, 12.834326], [8.03669, 2.933257, 7.002054], [8.046498, 0.859682, 7.008894], [4.319847, 9.72474, 11.281739], [6.161098, 7.117726, 8.559823], [6.194682, 5.533915, 12.850368], [6.115012, 9.725649, 9.434058], [4.368539, 7.117233, 10.408021], [6.122235, 8.696523, 12.845774], [4.362584, 8.152524, 7.003997], [4.37128, 6.078799, 7.008002], [4.41186, 4.50707, 11.273484], [6.24788, 1.899833, 8.561049], [6.288554, 0.332114, 12.847635], [6.205917, 4.513399, 9.429389], [4.4526, 1.9004, 10.408222], [6.220268, 3.460986, 12.799952], [4.450774, 2.934261, 7.00451], [4.460111, 0.85976, 7.006047], [7.830146, 14.946742, 11.284226], [9.663276, 12.334091, 8.560845], [9.702823, 10.756143, 12.855052], [9.621528, 14.94483, 9.435473], [7.870519, 12.336644, 10.40859], [9.624113, 13.910193, 12.844328], [7.86168, 13.368308, 7.004709], [7.874208, 11.293668, 7.00773], [11.495904, 9.728072, 11.281722], [2.57391, 7.116279, 8.560817], [2.612196, 5.560942, 12.793904], [2.528584, 9.727724, 9.433057], [11.540659, 7.117364, 10.405269], [2.531248, 8.69065, 12.843329], [11.537175, 8.151621, 7.004615], [11.548204, 6.077266, 7.00401], [11.5852, 4.505072, 11.276042], [2.660282, 1.900058, 8.559775], [2.700115, 0.326348, 12.843848], [2.617278, 4.50389, 9.427189], [0.866892, 1.901326, 10.409344], [2.627358, 3.488422, 12.856845], [0.860064, 2.934388, 7.001465], [0.871568, 0.859764, 7.008559], [4.243951, 14.937056, 11.283944], [6.075362, 12.333121, 8.562345], [6.097446, 10.769766, 12.833309], [6.034497, 14.943409, 9.435917], [4.280758, 12.335045, 10.408226], [6.05028, 13.904579, 12.844072], [4.278129, 13.367091, 7.001806], [4.28606, 11.293422, 7.010655], [11.417211, 14.945646, 11.284845], [13.249475, 12.335892, 8.561018], [2.524661, 10.764592, 12.839753], [13.210323, 14.943052, 9.435857], [11.457939, 12.336823, 10.411386], [13.209137, 13.912365, 12.853808], [11.450517, 13.369852, 7.002481], [11.460926, 11.296135, 7.00764], [11.273634, 12.336891, 21.486947], [10.532936, 14.5289, 20.203115], [10.531591, 14.523099, 17.772642], [11.275219, 12.334407, 16.475176], [7.411338, 11.030466, 21.487166], [6.675138, 13.220238, 20.200561], [6.672316, 13.222205, 17.770756], [7.418759, 11.028387, 16.485132], [10.440949, 8.424752, 21.488201], [9.702349, 10.618286, 20.205029], [9.705842, 10.619388, 17.776431], [10.449996, 8.421847, 16.500592], [3.548152, 9.7274, 21.482996], [2.79973, 11.919138, 20.203506], [2.797832, 11.922173, 17.773544], [3.554179, 9.725715, 16.497162], [6.577982, 7.118353, 21.490132], [5.843335, 9.308828, 20.203739], [5.847553, 9.310212, 17.777052], [6.583017, 7.117099, 16.493948], [9.606087, 4.510762, 21.488116], [8.868809, 6.706504, 20.208837], [8.868835, 6.704727, 17.783551], [9.604438, 4.509976, 16.510034], [2.713592, 5.812555, 21.483296], [1.968714, 8.007213, 20.209393], [1.974254, 8.011138, 17.784008], [2.714798, 5.812846, 16.514402], [5.743405, 3.202565, 21.487946], [5.01056, 5.396463, 20.207618], [5.013519, 5.399239, 17.78388], [5.738575, 3.204314, 16.504066], [8.773091, 0.595886, 21.486105], [8.035046, 2.791407, 20.20834], [8.033572, 2.785349, 17.78259], [8.766566, 0.595911, 16.490361], [1.879725, 1.898151, 21.482857], [1.133285, 4.092688, 20.209673], [1.13694, 4.087896, 17.784897], [1.871078, 1.89964, 16.491993], [8.242695, 14.941541, 21.486783], [4.174989, 1.481169, 20.203704], [4.167897, 1.47909, 17.776297], [8.237549, 14.943351, 16.481926], [4.379869, 13.637686, 21.480799], [0.300143, 0.179469, 20.204952], [0.299495, 0.179433, 17.776348], [4.376408, 13.638804, 16.486095]]}}, "run_times": ["r²SCAN+rVV10 relaxation of a free sheet in VASP, on 9×6 k-points (8 atoms): 1,474 s on 16 vCPUs (AMD EPYC).", "r²SCAN and HSE06 bands of a free sheet in VASP, on 14×10 k-points (8 atoms): 429 s on 60 vCPUs (Intel Xeon).", "r²SCAN bands of a free sheet with spin–orbit coupling in VASP, on 14×10 k-points (8 atoms): 334 s on 60 vCPUs (AMD EPYC).", "r²SCAN+rVV10 relaxation of a free sheet in VASP, on 8×8 k-points (4 atoms): 214 s on 16 vCPUs (AMD EPYC).", "r²SCAN and HSE06 bands of a free sheet in VASP, on 12×12 k-points (4 atoms): 243 s on 16 vCPUs (AMD EPYC).", "r²SCAN bands of a free sheet with spin–orbit coupling in VASP, on 24×24 k-points (4 atoms): 736 s on 16 vCPUs (AMD EPYC).", "r²SCAN+rVV10 search for the stack's spacing in VASP, on 2×2 k-points (120 atoms): 25,211 s on 60 vCPUs (Intel Xeon).", "r²SCAN+rVV10 relaxation of the stack in VASP, on 2×2 k-points (120 atoms): 7,021 s on 60 vCPUs (AMD EPYC).", "r²SCAN+rVV10 energy and dipole of the stack in VASP, on 2×2 k-points (120 atoms): 1,932 s on 60 vCPUs (AMD EPYC).", "r²SCAN+rVV10 energy and dipole of the stack's lower sheet in VASP, on 2×2 k-points (72 atoms): 1,794 s on 60 vCPUs (AMD EPYC).", "r²SCAN+rVV10 energy and dipole of the stack's upper sheet in VASP, on 2×2 k-points (48 atoms): 685 s on 60 vCPUs (AMD EPYC)."]}